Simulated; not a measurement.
{"title": "SiH₂(g) + Cl* → SiH₂Cl*, at a surface Si atom on Cl-covered Si(110)", "sort": "insertion in a surface bond", "process": "epitaxy on Si from the vapour, or its doping, pretreatment or contamination", "equation": "SiH₂(g) + Cl* → SiH₂Cl*", "surface": "Cl-covered Si(110): unreconstructed. Each dangling bond bears Cl. That layer is crowded, so taking an atom from it also relieves strain. The site is a surface Si atom. In the equation, * marks a group on the surface.", "molecules": ["silylene"], "series": [{"series": "insertion in a surface bond, as the reaction changes (crystal: Si; face: (110); cover of the other sites: Cl; at a surface Si atom)", "what_changes": "the reaction", "here": "SiH₂(g) + Cl* → SiH₂Cl*"}, {"series": "insertion in a surface bond, as the face changes (reaction: SiH₂(g) + Cl* → SiH₂Cl*; crystal: Si; cover of the other sites: Cl)", "what_changes": "the face", "here": "(110), at a surface Si atom"}, {"series": "insertion in a surface bond, as the crystal changes (reaction: SiH₂(g) + Cl* → SiH₂Cl*; face: (110); cover of the other sites: Cl)", "what_changes": "the crystal", "here": "Si, at a surface Si atom"}], "method": {"slab": "The slab has 5 atomic layers, and was built at the bulk's r²SCAN+rVV10 lattice constants. Its lowest layer is held, as is the underside's ending of H. The top's reconstruction and cover were chosen, and weren't tested against others. For this record DFT relaxed all but the 24 held atoms of the slab's 84 (Si₆₀H₁₂Cl₁₂), in a periodic cell of 11.53 by 10.87 Å at 90° (1.25 nm²) that is 27.5 Å high.", "dft": "Plane-wave PAW DFT in our DFT code, with a cutoff of 510 eV (around which the plane waves fade out), a 2×2 mesh of k-points shifted from Γ by 0.5 and 0.5 of a step, Gaussian smearing of 0.02 eV and a dipole correction. Each gas is one molecule in a box, at the same cutoff. Structures were converged on r²SCAN+rVV10's own forces, to 0.03 eV/Å unless a doubt says otherwise, by our optimiser, in which a learned potential only chooses the next point. Each energy is then a single point with a search for lower electronic states, magnetic ones included. The values in HSE06-D3(BJ), rev-vdW-DF2 and RPBE are such single points on r²SCAN+rVV10's structures, and not those methods' own minima or saddles. RPBE has no dispersion term, so can put a state that dispersion binds, as it does a large adsorbed molecule, far too high.", "search": "Paths were searched with the potential PET-MAD (PET-MAD-S 1.6, learned from r²SCAN without spin), with D3(BJ) added. From 1 choice of reacting atoms it relaxed 112 poses with the bonds half made, tried to climb from 16 of them to saddles, and drove the bonds from 10 other starts, and found 3 paths, repeats included. One of the lowest paths was then tried in DFT. Each saddle has a negative curvature in DFT, and was followed down on both sides. A lower path, or another reaction altogether, may exist. Any barrier between the gas and the path's start wasn't searched for in DFT.", "clusters": "A value “on a cluster” is the slab's in HSE06-D3(BJ), plus the named method's less HSE06-D3(BJ)'s on H11ClSi5, which is cut from each structure around the reacting atoms, with H on its 9 cut bonds. A gas is its own cluster. Those runs are our DFT code's, all-electron and scalar-relativistic, with the functionals in x2c-TZVPPall with added diffuse functions, and with no counterpoise correction. CCSD(T) is on restricted Hartree–Fock orbitals, with a frozen core and frozen natural orbitals, in x2c-TZVPPall, and MP2 adds the step to x2c-QZVPPall with diffuse functions, without extrapolating. Whatever the cluster leaves out, such as most of a molecule's binding by dispersion, stays the hybrid's. As a test of the cut, the change from r²SCAN+rVV10 to HSE06-D3(BJ) in the barrier differs by 0.03 eV between cluster and slab, or 6% of that value.", "zero_point_terms": "They are harmonic, from the vibrations of 8 atoms at and around the reacting bonds, with all the others held. Each is for r²SCAN+rVV10's own states, and needn't suit a method whose value is between others.", "warnings": "The optimiser's points go through the program's interface for dynamics, which can warn of a trajectory's energy whenever the search jumps to an unrelated structure. A real change of electronic state at a given structure shows against its single point, and is then listed as a doubt."}, "known_errors": ["This sort of step hasn't been checked against measurements. Where 17 of our saddles' energies from the gas were set against experiments, mostly for small molecules on silicon and metals, r²SCAN+rVV10 was off by 0.38 eV on average (70% of their mean size), and too low in 16. On the same structures the error was 0.30 eV (55%) in rev-vdW-DF2, 0.28 eV (51%) in RPBE.", "In 94 random steps of this kind, a second search with two to four times the tries found a path more than 0.1 eV lower, or one with no barrier, in 6, where barriers averaged 1.0 eV. Six slower ones hadn't ended, and neither search can find a mechanism that wasn't among its routes.", "On our structures, mostly of non-metals, VASP's single points repeated 133 of r²SCAN+rVV10's barriers to 0.008 eV on average (1% of their mean size), and 159 reaction energies to 0.012 eV (1%). A finer k-mesh moved such values by under 0.01 eV on average (under 1%), and by 0.17 eV at most.", "Energies are electronic ones, extrapolated to no smearing, with no zero-point, thermal or entropy terms and no spin–orbit coupling. They hold for this slab and coverage, and the slab's size wasn't varied for this case."], "doubts": ["Some of these results are doubtful; see the notes after them."], "reacting_bonds": {"site_and_mechanism": "the Si atom enters the Si–Cl bond", "bonds_to_form": ["Si85–Si5", "Si85–Cl83"], "bonds_to_break": ["Si5–Cl83"]}, "outcome": "One saddle was found on the path.", "values": [{"quantity": "barrier", "definition": "The energy of the saddle less that of the path's start.", "eV": {"r²SCAN+rVV10": 0.42, "CCSD(T) on a cluster": 0.47, "HSE06-D3(BJ)": 0.38, "rev-vdW-DF2": 0.39, "RPBE": 0.65, "ωB97M-V on a cluster": 0.47}, "agreement": "The slab's 3 methods with dispersion span 0.04 eV, or 10% of r²SCAN+rVV10's value.", "zero_point_term_to_add_eV": {"r²SCAN+rVV10": 0.03}}, {"quantity": "saddle's energy from the gas", "definition": "The energy of the saddle less that of the reactants apart. It's negative where the saddle lies below the gas's level.", "eV": {"r²SCAN+rVV10": -0.05, "CCSD(T) on a cluster": 0.11, "HSE06-D3(BJ)": -0.14, "rev-vdW-DF2": -0.09, "RPBE": 0.64, "ωB97M-V on a cluster": 0.06}, "agreement": "The slab's 3 methods with dispersion agree on the sign, and span 0.09 eV. RPBE, without dispersion, has the opposite sign to r²SCAN+rVV10. CCSD(T) on a cluster has the opposite sign to r²SCAN+rVV10. ωB97M-V on a cluster has the opposite sign to r²SCAN+rVV10.", "zero_point_term_to_add_eV": {"r²SCAN+rVV10": 0.1}}, {"quantity": "reverse barrier", "definition": "The energy of the saddle less that of the path's end.", "eV": {"r²SCAN+rVV10": 2.7, "CCSD(T) on a cluster": 2.58, "HSE06-D3(BJ)": 2.58, "rev-vdW-DF2": 2.46, "RPBE": 2.7, "ωB97M-V on a cluster": 2.46}, "agreement": "The slab's 3 methods with dispersion span 0.24 eV, or 9% of r²SCAN+rVV10's value.", "zero_point_term_to_add_eV": {"r²SCAN+rVV10": -0.08}}, {"quantity": "adsorption energy", "definition": "The energy of the path's start less that of the reactants apart. It's negative where the gas binds, before it reacts. Only places near the reacting sites were searched.", "eV": {"r²SCAN+rVV10": -0.47, "CCSD(T) on a cluster": -0.35, "HSE06-D3(BJ)": -0.52, "rev-vdW-DF2": -0.49, "RPBE": -0.01, "ωB97M-V on a cluster": -0.41}, "agreement": "The slab's 3 methods with dispersion agree on the sign, and span 0.05 eV, or 11% of r²SCAN+rVV10's value.", "zero_point_term_to_add_eV": {"r²SCAN+rVV10": 0.08}}, {"quantity": "reaction energy", "definition": "The energy of the path's end less that of the reactants apart. It's negative where the step releases energy. The product is the minimum in which this path ends, and may not be the lowest.", "eV": {"r²SCAN+rVV10": -2.75, "CCSD(T) on a cluster": -2.47, "HSE06-D3(BJ)": -2.72, "rev-vdW-DF2": -2.55, "RPBE": -2.06, "ωB97M-V on a cluster": -2.4}, "agreement": "The slab's 3 methods with dispersion agree on the sign, and span 0.20 eV, or 7% of r²SCAN+rVV10's value. RPBE, without dispersion, has the same sign as r²SCAN+rVV10.", "zero_point_term_to_add_eV": {"r²SCAN+rVV10": 0.18}}], "rate_constants": {"about": "log₁₀ of rates in s⁻¹ over one saddle at one site, by harmonic transition-state theory. Each takes its method's energies, and r²SCAN+rVV10's quantum vibrations of the atoms that the zero-point terms cover, with those under 50 cm⁻¹ raised to that. The spread is that of the methods with dispersion. It isn't the whole error, since tunnelling, other paths, anharmonic motion and the other atoms' entropy are left out. None is given where a barrier is too low for the theory, or from a molecule that the method binds by under 3kT. They haven't been checked against measurements, and aren't rates of growth or etching.", "tables": [{"of": "From the gas over the saddle. It's for a free site and an ideal gas at 1 Torr, and holds while adsorbed molecules mostly desorb again. None is given where they would mostly fill the site.", "rates": [{"celsius": 400, "log10_per_second": {"r²SCAN+rVV10": 1.4, "CCSD(T) on a cluster": 0.2, "HSE06-D3(BJ)": 2.1, "rev-vdW-DF2": 1.7, "RPBE": -3.8, "ωB97M-V on a cluster": 0.6}, "spread_in_decades": 1.9}, {"celsius": 600, "log10_per_second": {"r²SCAN+rVV10": 1.6, "CCSD(T) on a cluster": 0.6, "HSE06-D3(BJ)": 2.1, "rev-vdW-DF2": 1.8, "RPBE": -2.4, "ωB97M-V on a cluster": 0.9}, "spread_in_decades": 1.5}, {"celsius": 800, "log10_per_second": {"r²SCAN+rVV10": 1.7, "CCSD(T) on a cluster": 0.9, "HSE06-D3(BJ)": 2.1, "rev-vdW-DF2": 1.9, "RPBE": -1.6, "ωB97M-V on a cluster": 1.2}, "spread_in_decades": 1.2}, {"celsius": 1000, "log10_per_second": {"r²SCAN+rVV10": 1.8, "CCSD(T) on a cluster": 1.2, "HSE06-D3(BJ)": 2.2, "rev-vdW-DF2": 2.0, "RPBE": -0.9, "ωB97M-V on a cluster": 1.4}, "spread_in_decades": 1.0}]}, {"of": "From the path's start over the saddle. The molecule can desorb instead, so this doesn't rank gases by how readily they react.", "rates": [{"celsius": 400, "log10_per_second": {"r²SCAN+rVV10": 8.1, "CCSD(T) on a cluster": 7.7, "HSE06-D3(BJ)": 8.4, "rev-vdW-DF2": 8.3, "RPBE": null, "ωB97M-V on a cluster": 7.7}, "spread_in_decades": 0.7}, {"celsius": 600, "log10_per_second": {"r²SCAN+rVV10": 8.8, "CCSD(T) on a cluster": 8.6, "HSE06-D3(BJ)": 9.1, "rev-vdW-DF2": 9.0, "RPBE": null, "ωB97M-V on a cluster": 8.6}, "spread_in_decades": 0.5}, {"celsius": 800, "log10_per_second": {"r²SCAN+rVV10": 9.3, "CCSD(T) on a cluster": null, "HSE06-D3(BJ)": 9.5, "rev-vdW-DF2": 9.4, "RPBE": null, "ωB97M-V on a cluster": 9.1}}, {"celsius": 1000, "log10_per_second": {"r²SCAN+rVV10": 9.6, "CCSD(T) on a cluster": null, "HSE06-D3(BJ)": 9.8, "rev-vdW-DF2": 9.7, "RPBE": null, "ωB97M-V on a cluster": 9.4}}]}, {"of": "Backwards from the path's end over the saddle.", "rates": [{"celsius": 400, "log10_per_second": {"r²SCAN+rVV10": -6.8, "CCSD(T) on a cluster": -5.9, "HSE06-D3(BJ)": -5.8, "rev-vdW-DF2": -4.9, "RPBE": -6.8, "ωB97M-V on a cluster": -4.9}, "spread_in_decades": 1.9}, {"celsius": 600, "log10_per_second": {"r²SCAN+rVV10": -2.2, "CCSD(T) on a cluster": -1.5, "HSE06-D3(BJ)": -1.5, "rev-vdW-DF2": -0.8, "RPBE": -2.2, "ωB97M-V on a cluster": -0.8}, "spread_in_decades": 1.4}, {"celsius": 800, "log10_per_second": {"r²SCAN+rVV10": 0.7, "CCSD(T) on a cluster": 1.2, "HSE06-D3(BJ)": 1.3, "rev-vdW-DF2": 1.8, "RPBE": 0.7, "ωB97M-V on a cluster": 1.8}, "spread_in_decades": 1.1}, {"celsius": 1000, "log10_per_second": {"r²SCAN+rVV10": 2.7, "CCSD(T) on a cluster": 3.1, "HSE06-D3(BJ)": 3.2, "rev-vdW-DF2": 3.6, "RPBE": 2.6, "ωB97M-V on a cluster": 3.6}, "spread_in_decades": 0.9}]}]}, "states": {"about": "All of these are r²SCAN+rVV10's, unless a key names another method. An atom's number is its place in the cell, and a bonded neighbour is any atom within about 1.3 times the sum of the covalent radii, which at a saddle can be a mere contact. Energies count from the surface before the step, with any arriving gas far away. An imaginary wavenumber is from DFT's curvature along a direction that the optimiser's model gave, so its size is a lower limit. Stiff vibrations are the harmonic ones above 1300 cm⁻¹, of the atoms around the reacting bonds alone. Bader's charges are left out where their basins were doubtful, and on a slab with covalent bonds between like atoms, where their signs can mislead. Löwdin's are on another scale, and are too positive by the electrons that their orbitals miss, as their mean shows. A slab's gap and edges are those of the whole thin slab at its k-points, surface states and underside included, so they aren't the material's own. Those points omit Γ, so they can overstate even the slab's gap, and serve only to compare states. Where a molecule has no bound empty level, its LUMO is a state of its box. The dipole is the whole cell's, and is positive where its positive end is on top.", "in_order": [{"state": "the surface before the step", "is": "a minimum", "lengths_Å": {"Si5–Cl83": 2.05}, "bonded_neighbours_Å": {"Si5": "Cl83 2.05, Si3 2.32, Si2 2.32, Si17 2.34", "Cl83": "Si5 2.05"}, "loewdin_charges_e": {"Si5": 0.34, "Cl83": -0.18, "mean of all atoms": 0.05}, "gap_eV": {"r²SCAN+rVV10": 2.05, "HSE06-D3(BJ)": 2.49}, "band_edges_from_the_vacuum_eV": {"r²SCAN+rVV10": {"highest_filled": -6.44, "lowest_empty": -4.39}, "HSE06-D3(BJ)": {"highest_filled": -6.77, "lowest_empty": -4.28}}, "dipole_e_Å": -0.85}, {"state": "the arriving gas", "is": "a molecule of SiH₂", "stiff_vibrations_per_cm": [2040, 2044], "bonded_neighbours_Å": {"Si85": "H87 1.52, H86 1.52"}, "loewdin_charges_e": {"Si85": 0.29, "mean of all atoms": 0.05}, "homo_lumo_gap_eV": {"r²SCAN+rVV10": 2.58, "HSE06-D3(BJ)": 3.01}}, {"state": "the path's start", "is": "a minimum", "energy_eV": -0.47, "lengths_Å": {"Si85–Si5": 4.2, "Si85–Cl83": 2.58, "Si5–Cl83": 2.09}, "stiff_vibrations_per_cm": [2012, 2022], "bonded_neighbours_Å": {"Si5": "Cl83 2.09, Si3 2.31, Si2 2.31, Si17 2.32", "Cl83": "Si5 2.09, Si85 2.58", "Si85": "H86 1.52, H87 1.52, Cl83 2.58"}, "loewdin_charges_e": {"Si5": 0.32, "Cl83": -0.08, "Si85": 0.12, "mean of all atoms": 0.05}, "gap_eV": {"r²SCAN+rVV10": 0.89, "HSE06-D3(BJ)": 1.37}, "dipole_e_Å": -1.06}, {"state": "the saddle", "is": "a saddle", "energy_eV": -0.05, "lengths_Å": {"Si85–Si5": 3.12, "Si85–Cl83": 2.37, "Si5–Cl83": 2.11}, "angles_deg": {"Cl83–Si5–Si85": 49, "Si5–Cl83–Si85": 88}, "imaginary_wavenumber_per_cm": 111, "stiff_vibrations_per_cm": [2056, 2078], "bonded_neighbours_Å": {"Si5": "Cl83 2.11, Si3 2.32, Si2 2.32, Si17 2.42", "Cl83": "Si5 2.11, Si85 2.37", "Si85": "H87 1.51, H86 1.51, Cl83 2.37"}, "loewdin_charges_e": {"Si5": 0.3, "Cl83": -0.01, "Si85": 0.15, "mean of all atoms": 0.05}, "gap_eV": {"r²SCAN+rVV10": 1.04, "HSE06-D3(BJ)": 1.46}, "dipole_e_Å": -0.87}, {"state": "the path's end", "is": "a minimum", "energy_eV": -2.75, "lengths_Å": {"Si85–Si5": 2.43, "Si85–Cl83": 2.05, "Si5–Cl83": 4.01}, "stiff_vibrations_per_cm": [2280, 2319], "bonded_neighbours_Å": {"Si5": "Si3 2.34, Si2 2.35, Si17 2.39, Si85 2.43", "Cl83": "Si85 2.05", "Si85": "H87 1.47, H86 1.47, Cl83 2.05, Si5 2.43"}, "loewdin_charges_e": {"Si5": -0.04, "Cl83": -0.21, "Si85": 0.65, "mean of all atoms": 0.05}, "gap_eV": {"r²SCAN+rVV10": 2.02, "HSE06-D3(BJ)": 2.45}, "dipole_e_Å": -0.83}]}, "structures": {"about": "Positions in Å of the reacting groups and the atoms that hold them, with the vacuum along +z. The slab is periodic in its plane, so two bonded atoms may be printed a cell apart. The minima and saddles are r²SCAN+rVV10's.", "the path's start": "Si2 3.83 1.40 14.86; Si3 7.70 1.40 14.85; Si5 5.77 2.66 14.73; Si17 5.77 4.10 12.91; Cl83 5.77 3.80 16.48; Si85 5.80 2.97 18.91; H86 6.94 3.97 19.01; H87 4.74 4.06 19.05", "the saddle": "Si2 3.77 1.32 14.72; Si3 7.76 1.32 14.72; Si5 5.77 2.49 14.95; Si17 5.77 3.98 13.05; Cl83 5.76 3.66 16.70; Si85 5.77 1.65 17.95; H86 6.92 2.17 18.79; H87 4.63 2.16 18.79", "the path's end": "Si2 3.90 1.42 14.79; Si3 7.66 1.39 14.75; Si5 5.80 2.76 15.08; Si17 5.77 4.05 13.07; Cl83 6.59 4.08 18.78; Si85 5.57 2.85 17.50; H86 6.00 1.48 17.86; H87 4.15 3.05 17.78"}, "notes_on_the_results": {"doubts": ["The single point of the arriving gas has a force of 0.24 eV/Å, where the run that made its structure had 0.01."]}, "run_times": ["relaxations with the learned potential PET-MAD and D3(BJ) (84 atoms): 43 s on 8 vCPUs (AMD EPYC).", "search for the step's paths with the learned potential PET-MAD and D3(BJ) (87 atoms): 2,235 s on 16 vCPUs (AMD EPYC).", "r²SCAN+rVV10 relaxation in our DFT code, with the learned potential PET-MAD choosing the steps, 3 runs (84 to 87 atoms): 34 to 69 s each on 16 vCPUs (AMD EPYC).", "r²SCAN+rVV10 single point in our DFT code, with a search for lower electronic states, 6 runs (84 to 87 atoms): 54 to 129 s each on 16 vCPUs (AMD EPYC).", "r²SCAN+rVV10 relaxation of a molecule in our DFT code, with the learned potential PET-MAD choosing the steps (3 atoms): 16 s on 8 vCPUs (AMD EPYC).", "r²SCAN+rVV10 single point of a molecule in our DFT code, with a search for lower electronic states (3 atoms): 55 s on 8 vCPUs (AMD EPYC).", "r²SCAN+rVV10 search for saddles and their ends in our DFT code, with the learned potential PET-MAD choosing the steps (87 atoms): 396 s on 16 vCPUs (AMD EPYC).", "rev-vdW-DF2 single point of a molecule in our DFT code, with a search for lower electronic states (3 atoms): 14 s on 8 vCPUs (AMD EPYC).", "RPBE single point of a molecule in our DFT code, with a search for lower electronic states (3 atoms): 8 s on 8 vCPUs (AMD EPYC).", "HSE06-D3(BJ) single point of a molecule in our DFT code, with a search for lower electronic states (3 atoms): 20 s on 8 vCPUs (AMD EPYC).", "rev-vdW-DF2 single point in our DFT code, with a search for lower electronic states (84 atoms): 50 s on 16 vCPUs (AMD EPYC).", "RPBE single point in our DFT code, with a search for lower electronic states (84 atoms): 40 s on 16 vCPUs (AMD EPYC).", "HSE06-D3(BJ) single point in our DFT code, with a search for lower electronic states (84 atoms): 14 s on one H200.", "rev-vdW-DF2 single points on 3 structures in our DFT code, with a search for lower electronic states (87 atoms): 151 s on 16 vCPUs (AMD EPYC).", "RPBE single points on 3 structures in our DFT code, with a search for lower electronic states (87 atoms): 163 s on 16 vCPUs (AMD EPYC).", "HSE06-D3(BJ) single points on 3 structures in our DFT code, with a search for lower electronic states (87 atoms): 47 s on one H200.", "r²SCAN+rVV10 force constants by finite differences in our DFT code, 4 runs (84 to 87 atoms): 261 to 515 s each on 16 vCPUs (AMD EPYC, Intel Xeon).", "r²SCAN+rVV10 force constants by finite differences in our DFT code (3 atoms): 43 s on 8 vCPUs (AMD EPYC).", "single points of a molecule or a capped cluster in HSE06-D3(BJ), ωB97M-V, r²SCAN+rVV10, in a triple-zeta basis, in our DFT code, 5 runs (3 to 17 atoms): 4 to 31 s each on 8 vCPUs (AMD EPYC, Intel Xeon).", "CCSD(T) of a molecule or a capped cluster in a triple-zeta basis, with MP2 in a quadruple-zeta one, in our DFT code, 2 runs (3 to 14 atoms): 5 to 58 s each on 8 vCPUs (AMD EPYC).", "CCSD(T) of a molecule or a capped cluster in a triple-zeta basis, with MP2 in a quadruple-zeta one, in our DFT code, 3 runs (17 atoms): 54 to 67 s each on 16 vCPUs (AMD EPYC, Intel Xeon)."]}